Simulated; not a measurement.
{"formula": "BaCaSi", "space_group": "P-62m", "property": "optical response and colour of a metal", "method": {"name": "r²SCAN", "program": "dft", "known_error": "In our tests on 21 metals, its reflectance near 633 nm missed the measured one by 4 percentage points in the median, but by 19 to 28 in copper, TiN and AuAl₂, and in an earlier test by 38 in VN."}, "notes": ["The spectrum is that of independent particles, without local fields or spin–orbit coupling. The free electrons' damping isn't calculated, but taken as 0.1 eV. The transitions between bands are smeared by 0.1 eV, and their lifetimes, which would smooth peaks and dips, are left out.", "A reflectance is a flat surface's at normal incidence, and the colour is that of its mirror reflection in daylight. They and ε are means over polarisations. The film is free-standing and has that mean ε, and the sunlight is AM1.5G. The sphere is far smaller than the wavelength, and a value for a range is a mean over photon energy. The dip is the lowest clear local minimum from 390 to 750 nm, and its place is only rough."], "caution": "Some of these results are doubtful; see the notes after them.", "structure": {"cell": {"a": 8.241, "c": 5.078}, "sites": [["Ba", "3f", 0.417, 0, 0], ["Ca", "3g", 0.74, 0, 0.5], ["Si", "1a", 0, 0, 0], ["Si", "2d", "1/3", "2/3", 0.5]], "relaxed_in": "r²SCAN", "starting_structure": "a calculated one from the Open Quantum Materials Database"}, "values": {"unscreened_plasma_energy_of_free_electrons_eV": null, "polarisation_of_plasmon_and_onset": "none, as they are those of the mean ε", "lowest_plasmon_eV": null, "interband_onset_eV": null, "reflectance_percent": {"450 nm": 41, "550 nm": 48, "633 nm": 47, "650 nm": 47}, "permittivity_at_633_nm": {"ε1": 8.9, "ε2": 18}, "dip_in_reflectance": {"wavelength_nm": 480, "reflectance_percent": 40}, "interband_ε2": {"0.5 eV": 3.3, "0.75 eV": 3.4, "1 eV": 5.1, "1.25 eV": 12, "1.5 eV": 14, "2 eV": 19, "3 eV": 12, "5 eV": 4.2}, "colour_CIELAB": {"L*": 74, "a*": 1, "b*": 6, "C*": 6}, "sunlight_absorbed_by_an_opaque_piece_percent": 56, "daylight_through_a_10_nm_film_percent": 29, "width_of_hyperbolic_range_eV": 0.0, "absorption_of_a_small_sphere_in_water_um2_per_um3": {"400 to 700 nm": 16, "700 to 1350 nm": 3.0}, "mean_interband_ε2_from_800_to_2500_nm": 7.4}, "ground_state": {"method": "r²SCAN", "program": "dft", "energy_above_hull_meV_per_atom": 58, "magnetic_order": "none"}, "notes_on_the_results": {"notes": ["In this method it is a semimetal, whose few free carriers depend on how the Fermi level is smeared. Their plasma energy comes out about 0.3 eV (0.2 across c and 0.5 along c), which is too rough to count as a value, and the plasmon gets none either.", "Up to 8 eV, the mean ε₂ of the transitions between bands has local peaks of 19 at 2.0 eV and 5.2 at 5.5 eV. It is already over 1 at 0.3 eV, the lowest energy that is looked at, so no onset is given.", "Between 0.5 and 5 eV, a small sphere of it in water absorbs with its most prominent peak at 4.20 eV, where its cross-section for each volume is 87 μm² per μm³ and ε is −2.4 + 3.9i for the polarisation that absorbs most. The sphere's plasmon needs ε₁ near −3.5 and a small ε₂.", "From 4.95 eV to 5.54 eV, ε₁ is negative for one polarisation and positive for another, and that is the widest of several such stretches. But to count as hyperbolic it has to be larger in size than ε₂ in both, and no such range is 0.05 eV wide. Within that stretch it comes nearest at 5.20 eV, where ε is 0.97 + 4.3i across c and −1.9 + 5.2i along c.", "The remaining notes are on the crystal's structure and ground state.", "The crystal lies 58 meV per atom above another structure of this formula, one from the Materials Project in space group Pnma.", "The ground state's bands, in r²SCAN, touch or overlap only slightly, and that functional can close a real gap."]}, "run_times": {"this_property": ["r²SCAN single point with independent-particle optics (9 atoms, 175 k-points, 146 bands, k·p interpolation between the k-points): 79 s on 4 vCPUs (Intel Xeon)."]}}